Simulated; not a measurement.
{"formula": "SrLaAuTeSe2", "space_group": "Cmcm", "property": "refractive index and optical absorption", "method": {"name": "r²SCAN+rVV10 by independent particles, moved to HSE06's gap, without excitons, local fields, phonons or spin–orbit coupling", "program": "dft", "known_error": "In our tests on 54 crystals with direct gaps over 1.2 eV, it missed the refractive index measured below the gap by 3% on average, while Abbe numbers were about a quarter too high, and absorption near the edge was often only half the measured."}, "notes": ["If p, d or f levels of Au and Te form a band edge, spin–orbit coupling mixes them, which can brighten a weak or forbidden transition, though not one that parity forbids, and can shrink the spread between polarisations. r²SCAN+rVV10 misplaces the f levels of La, so the transitions from or to them are unreliable.", "The onsets share the error of HSE06's gap. In our tests on 150 semiconductors to which it gave 1 to 4 eV, HSE06 missed the measured gap by 0.3 eV on average, and was up to about 1 eV too narrow in ionic ones.", "Coordinates of k are in the reciprocal axes of the conventional cell.", "The remaining notes are on the crystal's structure and ground state.", "The gap in r²SCAN+rVV10 is typically 20 to 30% too narrow, by our tests."], "caution": "Some of these results are doubtful; see the notes after them.", "structure": {"cell": {"a": 4.269, "b": 14.288, "c": 11.54}, "sites": [["Sr", "4c", 0, 0.2205, 0.25], ["La", "4a", 0, 0, 0], ["Au", "4c", 0, 0.5254, 0.25], ["Te", "4c", 0, 0.8995, 0.25], ["Se", "8f", 0, 0.361, 0.5709]], "relaxed_in": "r²SCAN+rVV10", "starting_structure": "a calculated one from the Open Quantum Materials Database"}, "values": {"refractive_index_at_long_wavelengths": 2.74, "electronic_permittivity": 7.53, "refractive_index_at_589_nm": 3.13, "refractive_index_at_589_nm_by_polarisation": {"along a": 3.22, "along b": 3.06, "along c": 3.11}, "birefringence_at_long_wavelengths": 0.044, "birefringence_at_589_nm": 0.16, "abbe_number": null, "onset_of_direct_absorption_at_1_per_μm_eV": 2.06, "onset_above_band_gap_eV": 0.33, "onset_of_direct_absorption_at_10_per_μm_eV": 2.76, "direct_absorption_at_589_nm_per_μm": 1.4, "efficiency_of_an_ideal_solar_cell_0.5_μm_thick_by_direct_absorption_percent": 18.9}, "ground_state": {"method": "r²SCAN+rVV10", "program": "dft", "energy_above_hull_meV_per_atom": 104, "magnetic_order": "none"}, "notes_on_the_results": {"notes": ["Every transition is moved up by 0.34 eV, which makes the least direct gap 1.74 eV, as in HSE06. That is also its band gap, to within 0.02 eV.", "The transition across r²SCAN+rVV10's least direct gap, at a point near k = (0, 0.67, 0), is weak: its Kane energy 2|p|²/m is 0.04 eV, as a mean over polarisations (0.11 along a, 0.00 along b and 0.00 along c). The first transition at that point whose mean Kane energy is 1 eV or more lies 1.03 eV higher.", "Direct absorption that is under 1 per μm, but can still matter in a thick piece, begins at the least direct gap of 1.74 eV.", "Some polarisation reaches 1 per μm at 1.92 eV, and at 2.35 eV all of them do, a spread of 0.43 eV. By axis, it is first reached at 1.92 eV along a, 2.35 eV along b and 2.10 eV along c.", "Up to 9 eV, the mean ε₂, smoothed by 0.1 eV, has a peak of 12 at 3.8 eV.", "Light of 589 nm lies above the direct gap, so the index there is the real part of a complex one, which we haven't tested and which can change fast with the wavelength. The mean index rises by 0.3016 from 656 to 486 nm, for an Abbe number of 7.1, which doesn't count, since the crystal absorbs at or near those wavelengths.", "Sunlight (AM1.5G) offers 21.8 mA/cm² above the band gap of 1.73 eV, of which a film 500 nm thick on a mirror, with no reflection at its front, absorbs 14.5. With only the radiative loss of a perfect absorber with that gap, a film's efficiency would be 18.9%.", "Spin–orbit coupling, which is left out, narrows the least direct gap by 0.08 eV, and may move the onsets by as much."]}, "run_times": {"this_property": ["HSE06 single point with band energies (12 atoms, 81 k-points, bands at 4 k-points): 47 s on 16 vCPUs (AMD EPYC).", "r²SCAN+rVV10 single point with independent-particle optics (12 atoms, 81 k-points, 185 bands, k·p interpolation between the k-points): 2.5 min on 4 vCPUs (AMD EPYC).", "r²SCAN+rVV10 single point with independent-particle optics (12 atoms, 81 k-points, 1 k-point for the optics, 54 empty bands): 50 s on 4 vCPUs (AMD EPYC).", "Together these used 26 vCPU-minutes."]}}